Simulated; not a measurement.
{"formula": "Sr2GdTaO6", "space_group": "C2/m", "property": "relaxed structure and formation energy", "method": {"name": "r²SCAN", "program": "dft", "known_error": "On oxides and halides in our tests, it missed measured formation enthalpies by 0.07 eV per atom and volumes by 1% on average. Its competing phases and elements may have used any of our builds. Put on one zero, their energies agreed within 0.13 meV per atom in nine of ten, but about one magnetic run in fifty ended in another state."}, "notes": ["A learned potential took the relaxation's first steps, and DFT finished it. No distortion of lower symmetry was looked for, except any that an order of spins or orbitals brings, so the crystal may be unstable against one.", "The values with spin–orbit coupling rest on a further run, with no atom moved and the spins started along c. All the others leave it out.", "The hull is built from a list of measured and predicted phases of these elements, in the same method. Most of those were relaxed by a learned potential and then loosely by DFT, which in a few left the potential's cell as it was.", "In our tests the cohesive energies of 22 transition metals missed by 0.4 eV per atom on average, and a compound carries its elements' errors in proportion.", "A label such as O1 counts that element's sites, in the structure's order.", "Through its 9 O, Sr shares faces with 1 Sr, 1 Gd and 2 Ta, edges with 4 Sr, 3 Gd and 1 Ta, and corners with 6 Sr and 1 Ta. Through its 6 O, Gd shares faces with 2 Sr, edges with 6 Sr, and corners with 6 Ta. Through its 6 O, Ta shares faces with 4 Sr, edges with 2 Sr, and corners with 2 Sr and 6 Gd.", "In a wide-gap oxide of Ti, V, Nb, Ta, Mo or W, the gap in r²SCAN is typically 0 to 15% below the measured edge of absorption, by our tests.", "r²SCAN can choose the wrong magnetic order, or give one to a crystal that really has none."], "caution": "Some of these results are doubtful; see the notes after them.", "values": {"formation_energy_eV_per_atom": -3.409, "energy_above_hull_meV_per_atom": 10, "cohesive_energy_eV_per_atom": 6.67, "band_gap_eV": 3.97, "gap_is_direct": true, "least_direct_gap_eV": 3.97, "density_g_per_cm3": 7.02, "volume_Å3_per_atom": 14.41, "magnetic_order": "ferromagnetic", "kind_of_order_is_decided_in_this_method": false, "net_moment_μB_per_formula_unit": 7.0, "formation_energy_with_spin_orbit_eV_per_atom": -3.408, "band_gap_with_spin_orbit_eV": 3.91, "dimensions_of_bonding": 3, "is_polar": false, "nearest_neighbours_Å": {"Ta–O": 1.99, "Gd–O": 2.27, "Sr–O": 2.5}, "neighbours": {"Sr": "9 O (5 at 2.50 to 2.62 and 4 at 3.01 to 3.25 Å) [3 more O at 3.36 to 3.43 Å]", "Gd": "6 O (4 at 2.27 and 2 at 2.29 Å) [GdO₆ octahedron, angles 86 to 94°]", "Ta": "6 O (4 at 1.99 and 2 at 2.00 Å) [TaO₆ octahedron]", "O1": "1 Ta at 2.00 Å, 1 Gd at 2.29 Å and 3 Sr (1 at 2.50 and 2 at 3.01 Å)", "O2": "1 Ta at 1.99 Å, 1 Gd at 2.27 Å and 3 Sr (1 at 2.59, 1 at 2.62 and 1 at 3.25 Å)"}, "shortest_distances_of_other_pairs_Å": {"Sr–Ta": 3.52, "Sr–Gd": 3.55}, "lowest_mixture_of_other_formulas": [{"formula": "Sr4Ta2O9", "space_group": "P2_1/c", "share_of_atoms": 0.75, "formation_energy_eV_per_atom": -3.276, "structure_is_from": "Alexandria"}, {"formula": "Gd2O3", "space_group": "Ia-3", "share_of_atoms": 0.25, "formation_energy_eV_per_atom": -3.722, "structure_is_from": "the Materials Project"}], "energy_above_that_mixture_meV_per_atom": -21}, "structure": {"cell": {"a": 10.093, "b": 5.884, "c": 5.915, "beta": 124.88}, "sites": [["Sr", "4i", 0.2475, 0, 0.7325], ["Gd", "2a", 0, 0, 0], ["Ta", "2d", 0, 0.5, 0.5], ["O", "4i", 0.2693, 0, 0.1754], ["O", "8j", 0.0529, 0.2631, 0.3221]], "relaxed_in": "r²SCAN", "before_relaxation": {"source": "a calculated one from the Open Quantum Materials Database", "space_group": "C2/m", "cell": {"a": 10.084, "b": 5.885, "c": 5.903, "beta": 124.85}, "sites": [["Sr", "4i", 0.2476, 0, 0.7318], ["Gd", "2a", 0, 0, 0], ["Ta", "2d", 0, 0.5, 0.5], ["O", "4i", 0.2681, 0, 0.1734], ["O", "8j", 0.0532, 0.2621, 0.321]]}}, "notes_on_the_results": {"notes": ["The lowest orders that were compared lie within 1 meV per magnetic atom of each other, so in this method the crystal would order only below about 10 K, if at all, unless other pairs of spins couple more strongly.", "The formation energy is relative to fcc Sr (ferromagnetic in r²SCAN, unlike the real metal; the moments lower that metal by about 8 meV per Sr atom), ferromagnetic hcp Gd, bcc Ta and O₂ molecules.", "The crystal lies 10 meV per atom above another structure of this formula, one from the Materials Project in space group P2_1/c. That structure has a formation energy of −3.419 eV per atom and 14.3 Å³ per atom, and is listed with 20 atoms in its primitive cell. On its own mesh of k-points, that structure's gap is 4.1 eV in r²SCAN (a full calculation may find another magnetic order, and a gap that differs by about 1 eV).", "The magnetic order is undecided, since the lowest states are too close to rank with confidence.", "The gap depends on the order: in r²SCAN and on the same k-points, another state, with opposed spins and no net moment, has a gap that is 0.18 eV wider.", "The band gap is direct, at Γ. Both edges of the gap belong to the majority spin."]}, "run_times": {"relaxation_and_ground_state": ["The learned potential PET-OMat, first guess at the structure, which DFT may not use (10 atoms): 10 s on 4 vCPUs (Intel Xeon).", "r²SCAN single point, 6 runs (spin-polarised): from 10 s (10 atoms, 4×4×4 k-mesh, light settings) to 22 s (20 atoms, 32 k-points, light settings) on 4 vCPUs (Intel Xeon), summing to 99 s.", "r²SCAN single point, 5 runs (spin-polarised): from 11 s (20 atoms, 32 k-points, light settings) to 59 s (20 atoms, 192 k-points) on 16 vCPUs (Intel Xeon), summing to 1.9 min.", "r²SCAN relaxation (10 atoms, 4×4×4 k-mesh, spin-polarised, 5 steps): 10 s on 16 vCPUs (Intel Xeon).", "r²SCAN single point with band energies, 2 runs (10 atoms, 384 k-points, spin-polarised): 8 s (bands at 5 k-points) and 38 s (bands at 134 k-points) on 16 vCPUs.", "r²SCAN single point with band energies (10 atoms, 48 k-points, bands at 11 k-points, spin-polarised): 16 s on 4 vCPUs (Intel Xeon).", "r²SCAN+SOC single point with band energies (10 atoms, 48 k-points, bands at 11 k-points): 15 s on 16 vCPUs (Intel Xeon).", "Together these used 57 vCPU-minutes."]}}